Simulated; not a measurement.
{"formula": "Ta2N", "space_group": "P-31m", "property": "dilute substitutional solute", "of": {"solute": "Mn"}, "method": {"name": "r²SCAN supercell, relaxed in a fixed cell and corrected for its strain", "program": "dft", "known_error": "In pure non-magnetic metals, plain r²SCAN missed 22 measured heats of solution by 0.13 eV on average and up to 0.5, 32 changes of volume by 0.6 Å³ and up to 3.8, with transition metals' the worst, and 18 bindings with a vacancy by 0.07 eV and up to 0.2, and all three heats at saturation were 0.3 to 0.7 eV too high; no compound was checked."}, "notes": ["One atom of Mn took the place of one of Ta or N in a supercell of 72 atoms that repeats every 9.9 Å, and the atoms were relaxed in the fixed cell. Each of three unlike sites was calculated.", "No site between the atoms was calculated. Each relaxation kept its starting symmetry, so a lower form with less would have been missed. Zero-point motion and the entropy of vibrations are left out.", "An element's sites are numbered in the order in which the structure lists them.", "The values leave out spin–orbit coupling."], "structure": {"cell": {"a": 5.292, "c": 4.928}, "sites": [["Ta", "6k", 0.3333, 0, 0.2466], ["N", "1a", 0, 0, 0], ["N", "2d", "1/3", "2/3", 0.5]], "relaxed_in": "r²SCAN", "starting_structure": "a calculated one from the Materials Project"}, "values": {"replaces": "Ta", "heat_of_solution_from_its_element_eV": 0.9, "chemical_potential_of_the_replaced_atom_for_that_heat_from_its_element_eV": -0.39, "heat_of_solution_at_saturation_eV": 0.92, "change_of_volume_Å3_per_solute_atom": -1.8, "solute_moment_μB": 3.4}, "ground_state": {"method": "r²SCAN", "program": "dft", "energy_above_hull_meV_per_atom": 0, "magnetic_order": "none"}, "notes_on_the_results": {"notes": ["Its heat of solution on Ta is 0.90 eV, counted from antiferromagnetic δ-Mn (space group Im-3m, lower in r²SCAN than its usual form). That is for the growth of the host that favours the solute most, with a chemical potential, counted from the element at 0 K, of −0.39 eV for Ta, in equilibrium with solid TaN from the Materials Project. It would be 4.06 eV on N2 and 4.51 eV on N1, in the growth that favours each. At saturation the heat on Ta is 0.92 eV, with chemical potentials, counted from the elements at 0 K, of −0.01 eV for Mn and −0.39 eV for Ta, in equilibrium with solid TaN from the Materials Project and solid Ta₃Mn₃N (structure by analogy). The higher that is, the less dissolves.", "Relaxing moves the nearest atoms: 3 N by 0.03 Å outwards on average. By the cell's stress and the host's bulk modulus, each atom of Mn would shrink the crystal by 1.8 Å³, or 13% of a mean atom's volume. The Mn has a moment of 3.44 μB. A real solute's may fluctuate or be screened, which this calculation can't show, and its size and heat depend on it."]}, "run_times": {"this_property": ["Choice of a supercell: 2 s on 16 vCPUs (Intel Xeon).", "r²SCAN single point, 3 runs (9 atoms, 1,200 k-points): 18 to 19 s each on 4 vCPUs (AMD EPYC), summing to 55 s.", "r²SCAN single point, 6 runs (72 atoms): from 47 s (3×3×3 k-mesh, spin-polarised) to 6.4 min (150 k-points, spin-polarised) on 16 vCPUs (AMD EPYC), summing to 14 min.", "r²SCAN relaxation in a fixed cell, 7 runs (72 atoms, 3×3×3 k-mesh): from 36 s (4 steps) to 4.0 min (spin-polarised, 6 steps) on 16 vCPUs (AMD EPYC), summing to 11 min.", "Together these used 6.7 vCPU-hours.", "Its runs, timed or not, include those on the perfect crystal, but not any shared ones behind its elements' energies and its competing phases."]}}